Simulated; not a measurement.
{"formula": "BaSnVF6", "space_group": "P1", "property": "magnetic ground state among collinear orders", "method": {"name": "r²SCAN+U (U = 1 eV on V)", "program": "dft", "known_error": "On oxides and halides with a U in our tests, it told rightly whether a magnet has a net moment or is an antiferromagnet in 158 of 184, missed measured ordered moments by 0.3 μB on average, and gave an order to 10 of 11 that really have none. Its competing phases and elements may have used any of our builds. Put on one zero, their energies agreed within 0.13 meV per atom in nine of ten, but about one magnetic run in fifty ended in another state."}, "notes": ["The moments are spins alone, and a site's is that within a sphere whose radius is about 0.4 of its atom's shortest bond.", "The values with spin–orbit coupling rest on a further run, with no atom moved and the spins started along c. All the others leave it out.", "In our tests on five chlorides and bromides, the gap in r²SCAN with a U was up to 1.5 eV too narrow. We have tested no fluoride, whose gap may be several eV too narrow."], "caution": "Some of these results are doubtful; see the notes after them.", "values": {"magnetic_order": "ferromagnetic", "kind_of_order_is_decided_in_this_method": false, "net_moment_μB_per_formula_unit": 3.0, "magnetisation_T": 0.25, "site_moments_μB": {"V": 2.21}, "with_spin_orbit": {"sizes_of_spin_moments_μB": {"V": 2.21}, "net_spin_moment_μB_per_formula_unit": 3.0}, "without_it_on_the_same_k_points": {"sizes_of_spin_moments_μB": {"V": 2.21}, "net_spin_moment_μB_per_formula_unit": 3.0}, "list_of_orders": [{"order": "parallel spins", "energy_meV_per_magnetic_atom": 0}, {"order": "spins opposed in all of the V–V pairs at 4.90 Å, none at 5.56 Å and none at 5.72 Å", "energy_meV_per_magnetic_atom": 0.1}, {"order": "spins opposed in none of the V–V pairs at 4.90 Å, none at 5.56 Å and all at 5.72 Å", "energy_meV_per_magnetic_atom": 0.1}, {"order": "spins opposed in none of the V–V pairs at 4.90 Å, all at 5.56 Å and none at 5.72 Å", "energy_meV_per_magnetic_atom": 0.1}]}, "structure": {"cell": {"a": 4.903, "b": 5.563, "c": 5.716, "alpha": 62.81, "beta": 86.71, "gamma": 82.53}, "sites": [["Ba", "1a", 0, 0, 0], ["Sn", "1a", 0.435, 0.3282, 0.3649], ["V", "1a", 0.7036, 0.6848, 0.6215], ["F", "1a", 0.0441, 0.4968, 0.5061], ["F", "1a", 0.3715, 0.9191, 0.689], ["F", "1a", 0.5175, 0.803, 0.2584], ["F", "1a", 0.5447, 0.3201, 0.7278], ["F", "1a", 0.8524, 0.0563, 0.4639], ["F", "1a", 0.892, 0.5441, 0.9751]], "relaxed_in": "r²SCAN+U (U = 1 eV on V)", "starting_structure": "a calculated one from the Alexandria database"}, "ground_state": {"method": "r²SCAN+U", "program": "dft", "energy_above_hull_meV_per_atom": 107}, "notes_on_the_results": {"notes": ["By their coarse meshes of k-points, the list's energies can be several meV off.", "The lowest orders that were compared lie within 1 meV per magnetic atom of each other, so in this method the crystal would order only below about 10 K, if at all, unless other pairs of spins couple more strongly.", "The magnetic order is undecided, since the lowest states are too close to rank with confidence. One of them has opposed spins and no net moment, and the values are for another.", "This is the lowest state found from nine collinear starts. The list's distances and energies, per V, are from rougher runs with fewer k-points, on the structure relaxed from parallel spins. With the full k-points, and relaxed only where that promised a gain, the best other state lies 0.1 meV per V higher. The list leaves out further states, from +0.2 up."]}}